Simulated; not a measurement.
{"formula": "Y2ScAlC", "space_group": "P4/mmm", "property": "relaxed structure and formation energy", "method": {"name": "r²SCAN", "program": "dft", "known_error": "On alloys and other crystals with few anions or none in our tests, it missed measured formation enthalpies by 0.05 eV per atom and volumes by 1.5% on average. Its competing phases and elements may have used any of our builds. Put on one zero, their energies agreed within 0.13 meV per atom in nine of ten, but about one magnetic run in fifty ended in another state."}, "notes": ["A learned potential took the relaxation's first steps, and DFT finished it. No distortion of lower symmetry was looked for, except any that an order of spins or orbitals brings, so the crystal may be unstable against one.", "The hull is built from a list of measured and predicted phases of these elements, in the same method. Most of those were relaxed by a learned potential and then loosely by DFT, which in a few left the potential's cell as it was.", "In our tests the cohesive energies of 22 transition metals missed by 0.4 eV per atom on average, and a compound carries its elements' errors in proportion.", "The states at the Fermi level are averaged over about 0.1 eV.", "Our list of phases has no other structure of this formula, so none was compared."], "values": {"formation_energy_eV_per_atom": -0.572, "energy_above_hull_meV_per_atom": 16, "cohesive_energy_eV_per_atom": 5.27, "band_gap_eV": 0.0, "states_at_fermi_level_per_eV_per_atom": 0.14, "unenhanced_sommerfeld_coefficient_mJ_per_K2_per_mol_of_atoms": 0.34, "density_g_per_cm3": 4.02, "volume_Å3_per_atom": 21.63, "magnetic_order": "none", "dimensions_of_bonding": 3, "is_polar": false, "nearest_neighbours_Å": {"Sc–C": 2.27, "Y–C": 2.44, "Y–Al": 3.33}, "neighbours": {"Y": "2 C at 2.44 Å (180° apart), 4 Sc at 3.33 Å, 4 Al at 3.33 Å and 4 Y at 3.45 Å", "Sc": "2 C at 2.27 Å (180° apart), 8 Y at 3.33 Å and 4 Al at 3.45 Å", "Al": "8 Y at 3.33 Å and 4 Sc at 3.45 Å [cuboctahedron]", "C": "2 Sc at 2.27 Å and 4 Y at 2.44 Å [CSc₂Y₄ octahedron]"}, "lowest_mixture_of_other_formulas": [{"formula": "Y3AlC", "space_group": "Pm-3m", "share_of_atoms": 0.667, "formation_energy_eV_per_atom": -0.534, "structure_is_from": "the Materials Project"}, {"formula": "Sc3AlC", "space_group": "Pm-3m", "share_of_atoms": 0.333, "formation_energy_eV_per_atom": -0.695, "structure_is_from": "the Materials Project"}], "energy_above_that_mixture_meV_per_atom": 16}, "structure": {"cell": {"a": 4.884, "c": 4.534}, "sites": [["Y", "2e", 0, 0.5, 0.5], ["Sc", "1a", 0, 0, 0], ["Al", "1c", 0.5, 0.5, 0], ["C", "1b", 0, 0, 0.5]], "relaxed_in": "r²SCAN", "before_relaxation": {"source": "a calculated one from the Alexandria database", "space_group": "P4/mmm", "cell": {"a": 4.898, "c": 4.531}, "sites": [["Y", "2e", 0, 0.5, 0.5], ["Sc", "1a", 0, 0, 0], ["Al", "1c", 0.5, 0.5, 0], ["C", "1b", 0, 0, 0.5]]}}, "notes_on_the_results": {"notes": ["The formation energy is relative to hcp Y (ferromagnetic in r²SCAN, unlike the real metal; the moments lower that metal by about 40 meV per Y atom), hcp Sc (ferromagnetic in r²SCAN, unlike the real metal; the moments lower that metal by about 40 meV per Sc atom), fcc Al and graphite.", "No lower state came from starting with parallel spins.", "It has no gap, as the valence and conduction bands overlap, by at least 0.27 eV."]}, "run_times": {"relaxation_and_ground_state": ["The learned potential PET-MAD, first guess at the structure, which DFT may not use (5 atoms): 13 s on 4 vCPUs (AMD EPYC).", "r²SCAN single point, 5 runs (5 atoms): from 6 s (288 k-points, light settings) to 12 s (288 k-points, spin-polarised, light settings) on 4 vCPUs (AMD EPYC), summing to 45 s.", "r²SCAN relaxation (5 atoms, 360 k-points, 5 steps): 10 s on 4 vCPUs (AMD EPYC).", "r²SCAN single point with band energies, 3 runs (5 atoms, 384 k-points): from 7 s (bands at 30 k-points) to 9 s (bands at 207 k-points) on 4 vCPUs (AMD EPYC), summing to 23 s.", "r²SCAN single point with band energies (5 atoms, 384 k-points, bands at 614 k-points): 8 s on 16 vCPUs (Intel Xeon).", "Together these used 8.2 vCPU-minutes."]}}